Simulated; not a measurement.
{"material": "amorphous Si₆₉H₂₀N₁₁ at 2.355 g/cm³", "nominal_atomic_percent": {"H": 20.0, "N": 11.0, "Si": 69.0}, "how_its_cells_were_made": "Learned potentials (NEPs) cooled 6 melts of about 116 atoms (starting temperature 2700 to 3100 K) at 5.8 to 27 K/ps, at the stated density. Of several coolings of each, the amorphous one of lowest energy was annealed by the learned potential PET-MAD. The amorphous ones were 6 from NEP89. VASP, in r²SCAN+rVV10 without spin, then relaxed each glass's atoms at 0 K. Springs hindered gas molecules from forming while it was hot. The density is an input. So fast a quench leaves far more dangling bonds than a real film has, and the composition may really crystallise or unmix.", "cell": "Number 3 of 6. One cell's values scatter about the glass's.", "atoms_in_the_cell": {"H": 24, "N": 12, "Si": 80}, "structure": {"method": "A learned potential's quench, last relaxed in r²SCAN+rVV10 by our DFT code.", "cubic_cell_side_angstrom": 11.981, "positions_angstrom": {"H": [[0.6, 3.88, 2.38], [2.48, 1.42, 10.32], [6.28, 9.72, 7.37], [0.56, 6.91, 6.73], [7.88, 7.22, 2.56], [2.27, 7.23, 3.65], [3.91, 11.31, 2.39], [1.59, 4.7, 6.12], [4.21, 8.87, 8.85], [10.18, 3.76, 3.52], [5.42, 8.72, 5.94], [7.84, 8.51, 6.22], [4.28, 10.58, 7.78], [2.71, 6.1, 5.67], [11.82, 7.7, 0.69], [1.27, 6.24, 1.97], [0.22, 4.98, 4.24], [11.49, 8.89, 5.56], [9.63, 8.07, 4.46], [9.14, 9.8, 4.76], [9.12, 4.32, 5.43], [0.7, 0.78, 7.23], [2.3, 4.28, 4.31], [7.4, 6.88, 0.17]], "N": [[11.33, 5.45, 4.48], [10.24, 7.96, 3.66], [6.16, 11.12, 9.4], [11.27, 3.78, 6.78], [1.08, 11.37, 11.06], [10.01, 6.33, 6.76], [3.71, 11.08, 10.37], [3.36, 0.79, 0.6], [8.23, 11.92, 11.04], [5.82, 10.39, 0.1], [6.07, 1.13, 11.41], [2.85, 9.78, 0.5]], "Si": [[2.62, 0.2, 11.13], [6.58, 8.88, 0.66], [3.56, 6.68, 1.2], [10.3, 2.86, 7.94], [10.56, 6.33, 3.2], [11.32, 10.6, 8.06], [4.25, 9.84, 11.48], [7.13, 3.08, 9.53], [5.84, 1.15, 2.71], [6.86, 11.13, 3.22], [11.65, 11.73, 10.06], [4.8, 5.18, 2.6], [0.55, 11.84, 2.29], [4.93, 7.63, 11.53], [9.09, 1.18, 6.77], [7.62, 7.77, 9.08], [7.15, 10.01, 8.53], [1.29, 3.19, 1.24], [11.58, 5.09, 11.46], [6.93, 1.57, 6.03], [7.78, 1.63, 11.23], [5.73, 2.76, 7.65], [2.57, 8.77, 1.93], [1.21, 1.33, 5.9], [9.16, 11.23, 3.05], [9.44, 2.52, 3.21], [1.92, 2.76, 8.7], [0.64, 5.9, 9.6], [10.42, 4.92, 5.82], [2.51, 9.11, 6.29], [8.23, 9.92, 5.92], [11.91, 6.37, 1.35], [7.94, 5.48, 0.29], [6.24, 4.54, 11.07], [9.99, 0.73, 4.64], [6.81, 4.85, 3.75], [5.78, 6.43, 9.78], [4.54, 11.46, 8.93], [5.43, 7.7, 4.84], [10.37, 0.27, 1.36], [6.55, 11.5, 11.03], [9.55, 5.55, 10.68], [1.3, 9.75, 11.68], [3.76, 4.05, 4.36], [10.14, 9.18, 2.45], [8.42, 5.81, 2.51], [3.93, 10.08, 3.23], [9.72, 11.12, 11.44], [2.58, 4.7, 9.74], [0.99, 3.48, 6.69], [0.35, 9.57, 1.8], [11.19, 8.59, 9.07], [0.12, 11.87, 4.56], [4.09, 10.63, 5.5], [0.35, 10.03, 6.01], [4.95, 1.56, 0.65], [3.84, 1.53, 8.0], [11.41, 6.79, 7.7], [4.73, 3.85, 0.67], [3.4, 0.8, 5.83], [9.1, 11.03, 7.72], [3.89, 1.78, 3.81], [11.8, 2.03, 9.61], [5.97, 9.0, 2.92], [9.45, 2.36, 0.86], [4.85, 4.66, 6.54], [2.38, 1.28, 1.99], [9.48, 7.82, 10.45], [11.48, 2.87, 11.77], [3.02, 8.13, 8.35], [6.4, 11.29, 5.48], [8.79, 4.41, 8.81], [6.64, 5.94, 5.78], [2.7, 4.73, 0.1], [3.99, 5.95, 8.35], [7.2, 2.58, 3.9], [3.05, 7.34, 4.92], [8.97, 9.04, 0.36], [1.3, 8.11, 9.98], [8.36, 6.24, 7.41]]}}, "density": {"method": "It's an input.", "g_per_cm3": 2.35}, "pressure": {"method": "The static pressure at that density, in r²SCAN+rVV10 by our DFT code.", "known_error": "It was within 1.5 GPa of VASP's in 19 films. It depends on the quench, and isn't a prediction of a deposited film's stress.", "gpa": 4.9}, "thermal_conductivity": {"method": "Calculated by the harmonic theory of Allen and Feldman, in r²SCAN+rVV10 without spin, by our plane-wave PAW DFT code. That relaxed the cell's atoms again at its volume, to 0.003 eV/Å, and found its force constants by perturbation theory, at 500 eV and the k-point (¼, ¼, ¼). They were interpolated to 4×4×4 wavevectors, with the long-ranged forces of the Born charges. A mode's diffusivity sums its couplings to the others by the heat flux, and we gave that sum's delta function a Gaussian's standard deviation of 1.3 meV, which is four spacings of the lower half of the modes. The modes have Bose–Einstein statistics, and the structure is frozen at every temperature. Anharmonicity, the long free paths of sound waves, any electrons' heat and a film's interfaces are left out.", "known_error": "It failed its check, and can read far too low. For 17 films of silicon nitride, silicon and carbon at room temperature, it gave a median 0.7 of the measured value, and 0.4 to 1.0 for eight in ten. It told them apart no better than one constant does. Hydrogenated silicon came out at a third of the measured value, and a bulk diamond-like carbon at under a tenth. Three carbon films read 0.8 to 1.5 at room temperature, and 0.4 to 0.9 at 100 K.", "cautions": ["Some of these results are doubtful; see the notes after them."], "at_300_k_w_per_m_k": 0.731, "along_x_y_and_z_at_300_k_w_per_m_k": [0.76, 0.708, 0.725], "by_temperature_w_per_m_k": {"100 K": 0.423, "150 K": 0.562, "200 K": 0.646, "250 K": 0.698, "300 K": 0.731, "400 K": 0.769, "500 K": 0.789, "600 K": 0.801}, "notes_on_the_results": {"cautions": ["In this cell, halving or doubling the Gaussian changes the value at 300 K by 10%.", "In this cell, halving or doubling the Gaussian changes the value at 100 K by 18%."]}}, "dielectric_response": {"method": "Perturbation theory in r²SCAN+rVV10 by our DFT code, on a shifted 2×2×2 mesh, with the ions' part from the harmonic modes at Γ. One soft mode can dominate that part in a cell.", "known_error": "These weren't checked against measurements, and defect levels in a quenched cell's gap can inflate them. In 16 cells the electronic constant was a median 7% above that of a method in VASP, and the static one 11%.", "electronic_dielectric_constant": 11.1, "static_dielectric_constant": 12.8, "mean_born_charges_e": {"H": -0.54, "N": -3.15, "Si": 0.64}}, "run_times": ["r²SCAN+rVV10 relaxation, perturbation theory with a field and Allen–Feldman sums in our DFT code (116 atoms): 1,750 s on 16 vCPUs (AMD EPYC)."]}